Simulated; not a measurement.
{"formula": "RbCoH3", "space_group": "P6_3/mmc", "property": "relaxed structure and formation energy", "method": {"name": "r²SCAN", "program": "dft", "known_error": "On magnetic metals in our tests, it missed measured formation enthalpies by 0.08 eV per atom and volumes by 2% on average. Its competing phases and elements may have used any of our builds. Put on one zero, their energies agreed within 0.13 meV per atom in nine of ten, but about one magnetic run in fifty ended in another state."}, "notes": ["A learned potential took the relaxation's first steps, and DFT finished it. No distortion of lower symmetry was looked for, except any that an order of spins or orbitals brings, so the crystal may be unstable against one.", "The hull is built from a list of measured and predicted phases of these elements, in the same method. Most of those were relaxed by a learned potential and then loosely by DFT, which in a few left the potential's cell as it was.", "In our tests the cohesive energies of 22 transition metals missed by 0.4 eV per atom on average, and a compound carries its elements' errors in proportion.", "The formation energy leaves out zero-point energy, which matters with so much hydrogen.", "The formation energy is relative to bcc Rb, ferromagnetic fcc Co (lower in r²SCAN than its usual form) and H₂ molecules.", "Our list of phases has no other structure of this formula, so none was compared.", "r²SCAN can give a metal moments that are too large, or that the real one lacks, and can choose the wrong order."], "caution": "Some of these results are doubtful; see the notes after them.", "values": {"formation_energy_eV_per_atom": -0.22, "energy_above_hull_meV_per_atom": 0, "cohesive_energy_eV_per_atom": 2.72, "band_gap_eV": 0.0, "states_at_fermi_level_per_eV_per_atom": 0.05, "unenhanced_sommerfeld_coefficient_mJ_per_K2_per_mol_of_atoms": 0.12, "density_g_per_cm3": 3.59, "volume_Å3_per_atom": 13.65, "magnetic_order": "antiferromagnetic", "kind_of_order_is_decided_in_this_method": false, "net_moment_μB_per_formula_unit": 0.0, "dimensions_of_bonding": 3, "is_polar": false, "nearest_neighbours_Å": {"Co–H": 1.68, "Rb–H": 2.97}, "neighbours": {"Rb": "12 H (6 at 2.97 and 6 at 3.15 Å) [distorted RbH₁₂ anticuboctahedron]", "Co": "6 H at 1.68 Å and 2 Co at 2.29 Å (Co–Co–Co 180°) [CoH₆ octahedron, angles 79 to 101°]", "H": "2 Co at 1.68 Å (86° apart) and 4 Rb (2 at 2.97 and 2 at 3.15 Å)"}, "shortest_distances_of_other_pairs_Å": {"Rb–Co": 3.57}, "lowest_mixture_of_other_formulas": [{"formula": "Rb3Co2H9", "space_group": "R3m", "share_of_atoms": 0.933, "formation_energy_eV_per_atom": -0.221, "structure_is_from": "our own calculations"}, {"formula": "Co", "share_of_atoms": 0.067}], "energy_above_that_mixture_meV_per_atom": -14}, "structure": {"cell": {"a": 5.86, "c": 4.589}, "sites": [["Rb", "2c", "1/3", "2/3", 0.25], ["Co", "2a", 0, 0, 0], ["H", "6h", 0.8789, 0.7578, 0.25]], "relaxed_in": "r²SCAN", "before_relaxation": {"source": "a calculated one, made by putting other elements into a structure from the Materials Project or the Crystallography Open Database and relaxing it with the learned potential PET-OMat", "space_group": "P6_3/mmc", "cell": {"a": 5.908, "c": 4.628}, "sites": [["Rb", "2c", "1/3", "2/3", 0.25], ["Co", "2a", 0, 0, 0], ["H", "6h", 0.8813, 0.7626, 0.25]]}}, "notes_on_the_results": {"notes": ["The states at the Fermi level are averaged over about 0.1 eV. Its bands overlap so little that this average may be what gives it most of them, so they and the Sommerfeld coefficient are only rough.", "The lowest orders lie so close that the rougher and the final runs rank them differently, so the kind of order isn't decided.", "Through its 6 H, Co shares faces with 2 Co. That count leaves out Rb.", "Any gap is under 0.05 eV, as the valence and conduction bands touch or nearly do. They are at most 0.01 eV apart.", "Its bands, in r²SCAN, touch or overlap only slightly, and that functional can close a real gap."]}, "run_times": {"relaxation_and_ground_state": ["r²SCAN single point, 9 runs: from 4 s (10 atoms, 288 k-points, light settings) to 32 s (20 atoms, 144 k-points, spin-polarised, light settings) on 4 vCPUs, summing to 2.3 min.", "r²SCAN single point (10 atoms, 1,100 k-points, spin-polarised): 14 s on 16 vCPUs (Intel Xeon).", "r²SCAN single point (20 atoms, 550 k-points, spin-polarised): 5 s on one H100 GPU.", "r²SCAN relaxation (10 atoms, 175 k-points, spin-polarised, 6 steps): 10 s on 16 vCPUs (AMD EPYC).", "r²SCAN single point (10 atoms, 288 k-points, spin-polarised, light settings): 2.0 min on 4 vCPUs (Intel Xeon Platinum 8259CL).", "r²SCAN single point with band energies, 2 runs (20 atoms, 550 k-points, spin-polarised): 3 s (bands at 35 k-points) and 4 s (bands at 110 k-points) on one H100 GPU.", "r²SCAN single point with band energies, 3 runs (20 atoms, 550 k-points, spin-polarised): from 41 s (bands at 28 k-points) to 93 s (bands at 21 k-points) on 4 vCPUs, summing to 3.0 min.", "r²SCAN single point with band energies, 3 runs (20 atoms, 550 k-points, spin-polarised): from 20 s (bands at 26 k-points) to 23 s (bands at 30 k-points) on 16 vCPUs (AMD EPYC), summing to 65 s.", "Together these used 53 vCPU-minutes and 12 s of an H100."]}}